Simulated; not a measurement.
{"property": "formation energy and charge levels of a defect in a 2D semiconductor or insulator", "host": "monolayer InSe (GaSe type)", "formula": "InSe", "defect": "Ge on a site of In beside O on a site of Se", "symbol": "Ge_In–O_Se", "series": ["Atoms on a site of In, beside O on a site of Se, in monolayer InSe, with what is put in changing", "Monolayers with Ge on the site of a cation beside O on the site of an anion, with the host changing"], "method": "Plane-wave PAW DFT in our DFT code, on a free-standing monolayer that repeats only in its plane, with no symmetry and no vibrations. r²SCAN+rVV10 made 68 rough relaxations in a cell of 36 sites at one k-point, from different sites, remade bonds, random moves and net spins, and from the lowest neutral shapes among 120 relaxations in a learned potential. The search had no starts from the learned potential PET-MAD. In 3,051 other cases its starts gave a neutral form over 0.1 eV (4% of a typical gap) below the other first starts' in 1.0%, and such a form of another defect in 2.4%. That test covered only neutral states. r²SCAN+rVV10 relaxed the lowest few at each charge in the main cell of 144 sites at Γ, and HSE06, which has no dispersion here, relaxed the lowest few of those, and each charge's shape at the next. r²SCAN+rVV10 also tried HSE06's lowest. rev-vdW-DF2 relaxed only r²SCAN+rVV10's lowest, or failing that HSE06's. Each of these three functionals has its own lattice, which is held. Forces were brought under 0.025 eV/Å. The charges from −2 to +2 were tried. The screened hybrid is a single point on HSE06's structure. It is r²SCAN with a share of exact exchange that follows the sheet's calculated screening, from 14% at short range to 100% at long range. Spin–orbit coupling is only in the values that name it, which are single points with any moment along the normal. Each listed charge's lowest state in the main cell was tested by our DFT code's search for lower electronic states. A charged cell is corrected to a lone defect by our own form of the dielectric-slab correction (after Komsa and others, Phys. Rev. X 4, 031044), with r²SCAN+rVV10's static polarisabilities and the far atoms' potentials.", "lab_check_and_known_error": "This kind missed its lab check for levels, sites and ionisation energies, and passed it for the type of doping. The levels were measured by tunnelling in Mo and W dichalcogenides on substrates, while these sheets are free, and are themselves uncertain by 0.1 to 0.35 eV. With spin–orbit shifts added, HSE06's one-electron levels missed 21 measured depths by 0.30 eV on average (14% of the gap, against a mark of 10%), mostly by being shallower, and ordered 87% of clearly different pairs rightly. Its charge transition levels missed 12 by 0.29 eV (15%), the screened hybrid's by 0.27 (14%), and both ordered only 55% rightly. HSE06 had the measured type of doping in 24 of 26 cases, and the site, shape or spin in 10 of 14, some of them measured on thicker crystals, and two hosts' ionisation energies missed by 3% on average. Before doubtful measurements were set aside those were 25 of 29, 10 of 15 and, for three hosts, 6%. No formation energy was checked against a measurement. In r²SCAN+rVV10, and mostly in Mo and W dichalcogenides, a cell about twice as large moved formation energies and levels by 0.02 eV on average (under 1% of the mean energy or gap), though a shallow carrier's can move by 0.2. In that functional VASP repeated 49 formation energies to 0.02 eV on average (0.7% of their mean size), and 99 levels to under 0.01 eV (0.3% of the gap). In 59 cases from across this kind, a search with three times the starts found an HSE06 state that was over 0.1 eV lower (4% of a typical gap) at 10 of 195 charges, by up to 0.85 eV, though at none in a Mo or W dichalcogenide.", "definitions": "A defect counts as named while its guests stay near their sites and no other atom leaves its own by most of a bond. Other defects of the same atoms, such as swaps, weren't searched in full. Charge transition levels are thermodynamic, between the lowest shapes and spins found at each charge, and include the weakly screened energy of charging a sheet in vacuum. Of the band gaps, only the screened hybrid's and G₀W₀'s have that energy too, so a level just beyond another method's edge (a negative depth) can be inside a free sheet's gap. The screened hybrid's depths can be a few tenths of an eV too large, as its gap is mostly wider than G₀W₀'s and lacks spin–orbit coupling. A substrate or a dielectric would narrow the gap, and make donors and acceptors shallower. A carrier spreads over the cell if its mean weight on the outer half of the atoms is over 60% of that on all. A charge that is only such a carrier isn't counted, and a method that doesn't hold a charge has no value for its levels. A defect that is positive at mid-gap acts as a donor, and one that is negative as an acceptor, while a neutral one may still be a deep trap. There two charges are given where a level lies within 0.1 eV, and a neutral defect's spread carrier counts as given up. The screening length is 2π times the in-plane polarisability. One-electron levels are Kohn–Sham eigenvalues above that method's valence band, aligned by the far atoms with no charge correction. They're among the ten bands on either side of the last filled one, less those that spread over the cell. Without spin or spin–orbit coupling each holds two electrons. HSE06's solid reservoirs have r²SCAN+rVV10's cells, which are scaled to its own minimum unless they hold layers, chains or molecules. In a limit that is rich in one of the host's elements, the monolayer sets the other's, and no further compound is considered. A method in which the monolayer is unstable against its elements has no such limits. Heights count from the bent sheet, and nearest atoms are in Å from the defect's middle, with z along the normal. Moments are Hirshfeld's. A small v is a vacancy.", "notes": ["At the charge +2, r²SCAN+rVV10 didn't hold a further hole at the defect.", "In r²SCAN+rVV10 the level to the charge -2 lies well inside the conduction band, and isn't listed."], "host_values": {"lattice_constants_Å": {"HSE06": [4.039], "r²SCAN+rVV10": [4.007], "rev-vdW-DF2": [4.049]}, "bonds_in_HSE06_Å": {"In–Se": [2.65], "In–In": [2.8]}, "band_gap_eV": {"HSE06": 2.27, "screened hybrid": 3.18, "r²SCAN+rVV10": 2.07, "rev-vdW-DF2": 1.46, "r²SCAN+rVV10 with spin–orbit coupling": 2.05, "G₀W₀ from r²SCAN, on HSE06's structure": 3.02}, "valence_band_from_the_vacuum_eV": {"HSE06": -6.43, "screened hybrid": -6.95, "r²SCAN+rVV10": -6.27, "rev-vdW-DF2": -6.16, "r²SCAN+rVV10 with spin–orbit coupling": -6.24}, "static_screening_length_in_r²SCAN+rVV10_Å": 40.1, "carriers_trapped_by_the_perfect_sheet": {"about": "In the same cells and methods, the sheet with no defect was searched for a pair of holes or of electrons that traps itself, from joined atoms and broken bonds, and in HSE06 for a single carrier, from a few distortions. A positive depth means that they are lower trapped than in the band, and a negative one that the state is metastable. No barrier to trapping was calculated, and none of this was checked against a measurement.", "states": [{"carriers": "a hole", "structure_in_HSE06": "No bond is made or broken. The largest moment is 0.09 μB, on Se.", "transition": "(+1/0)", "above_the_valence_band_eV": {"HSE06": -0.24, "screened hybrid": 0.2}}, {"carriers": "two holes", "structure_in_HSE06": "One In lies 1.09 Å outwards from a site of In, with 3 Se at 2.52 Å. One In lies 1.09 Å outwards from a site of In, with 3 Se at 2.52 Å. Those two sites are 2.80 Å apart, one above the other.", "transition": "(+2/0)", "above_the_valence_band_eV": {"HSE06": -0.41, "screened hybrid": -0.05, "r²SCAN+rVV10": -0.74}}]}, "formation_energy_eV_per_formula_unit": {"HSE06": -1.29, "r²SCAN+rVV10": -1.2, "rev-vdW-DF2": -0.89}}, "formation_energy_when_neutral_eV": {"from diamond-structure Ge, O₂ gas, solid In (I4/mmm) and solid Se (P3_121)": {"HSE06": 0.96, "r²SCAN+rVV10": 0.62, "rev-vdW-DF2": -0.04}, "on the two limits": "They are lower bounds, since a guest's own compounds with the host's elements may form first, which can raise them by several eV.", "In-rich, with Ge from diamond-structure Ge and O from O₂ gas": {"HSE06": -0.33, "r²SCAN+rVV10": -0.58, "rev-vdW-DF2": -0.93}, "Se-rich, with Ge from diamond-structure Ge and O from O₂ gas": {"HSE06": -0.33, "r²SCAN+rVV10": -0.58, "rev-vdW-DF2": -0.93}}, "energy_to_part_it_into_its_two_neutral_defects_eV": {"HSE06": 0.16, "r²SCAN+rVV10": 0.14, "rev-vdW-DF2": 0.16}, "charge_with_the_Fermi_level_at_mid_gap": {"HSE06": "+1", "screened hybrid": "+1", "r²SCAN+rVV10": "+1", "rev-vdW-DF2": "+1"}, "charges_stable_within_the_gap": {"HSE06": [1, 0, -1], "screened hybrid": [1, 0, -1]}, "charge_transition_levels": [{"transition": "(+1/0)", "from_the_vacuum_eV": {"HSE06": -4.84, "screened hybrid": -4.9, "r²SCAN+rVV10": -4.9, "rev-vdW-DF2": -5.23, "r²SCAN+rVV10 with spin–orbit coupling": -4.9}, "above_the_valence_band_eV": {"HSE06": 1.6, "screened hybrid": 2.05, "r²SCAN+rVV10": 1.37, "rev-vdW-DF2": 0.93, "r²SCAN+rVV10 with spin–orbit coupling": 1.34}, "below_the_conduction_band_eV": {"HSE06": 0.67, "screened hybrid": 1.13, "r²SCAN+rVV10": 0.71, "rev-vdW-DF2": 0.54, "r²SCAN+rVV10 with spin–orbit coupling": 0.71}}, {"transition": "(0/-1)", "from_the_vacuum_eV": {"HSE06": -4.55, "screened hybrid": -4.62, "r²SCAN+rVV10": -4.5, "rev-vdW-DF2": -4.65, "r²SCAN+rVV10 with spin–orbit coupling": -4.5}, "above_the_valence_band_eV": {"HSE06": 1.89, "screened hybrid": 2.32, "r²SCAN+rVV10": 1.77, "rev-vdW-DF2": 1.5, "r²SCAN+rVV10 with spin–orbit coupling": 1.74}, "below_the_conduction_band_eV": {"HSE06": 0.38, "screened hybrid": 0.86, "r²SCAN+rVV10": 0.3, "rev-vdW-DF2": -0.04, "r²SCAN+rVV10 with spin–orbit coupling": 0.31}}], "agreement_of_the_methods": "HSE06, r²SCAN+rVV10 and rev-vdW-DF2 disagree on the sign of the formation energy from the elements, and span 1.00 eV, or 104% of the largest. HSE06, screened hybrid, r²SCAN+rVV10 and rev-vdW-DF2 agree on its charge at mid-gap. From the vacuum, the 4 functionals' (+1/0) levels span 0.39 eV, or 17% of HSE06's gap. From the vacuum, the 4 functionals' (0/-1) levels span 0.15 eV, or 7% of HSE06's gap.", "states": [{"charge": 1, "method": "HSE06", "net_spin_μB": 0, "structure": "One Ge lies 0.16 Å inwards and 0.29 Å sideways from a site of In, with 1 O at 1.82 Å, 2 Se at 2.46 Å and 1 In at 2.72 Å. One O lies 0.92 Å inwards and 0.29 Å sideways from a site of Se, with 1 Ge at 1.82 Å and 2 In at 2.29 Å. Around a taken site of In, Se–Se has closed from 4.04 to 3.55 Å. The two sites are 2.64 Å apart. The sheet bends by 0.2 Å across the cell. The Ge and the O are 1.83 Å apart.", "Bader_charges_e": ["Ge +1.00", "O -1.28"], "one_electron_levels_in_the_gap_eV": {"HSE06": ["2.00: empty, 49% on Se, 42% on In"], "r²SCAN+rVV10 with spin–orbit coupling": ["1.71 (×2): empty"]}, "charge_correction_eV": 0.67, "nearest_atoms": ["Ge 0.00 -0.88 1.08", "O 0.00 0.88 1.57", "Se 1.78 -2.05 2.31", "Se -1.78 -2.05 2.31", "In -1.87 2.14 1.18", "In 1.87 2.15 1.18", "In 0.00 -1.13 -1.63", "Se -1.93 4.45 2.52", "Se 1.93 4.45 2.52", "Se 3.91 1.16 2.55", "Se -3.91 1.16 2.55", "In 1.95 -4.60 1.29", "In -1.95 -4.60 1.30", "In -2.01 2.31 -1.62", "In 2.01 2.31 -1.62", "In 4.06 -1.11 1.24", "In -4.06 -1.11 1.24"]}, {"charge": 0, "method": "HSE06", "net_spin_μB": 1, "structure": "One Ge lies 0.39 Å sideways from a site of In, with 1 O at 1.88 Å, 2 Se at 2.57 Å and 1 In at 2.79 Å. One O lies 0.84 Å inwards and 0.11 Å sideways from a site of Se, with 1 Ge at 1.88 Å and 2 In at 2.22 Å. The two sites are 2.65 Å apart. The Ge and the O are 1.89 Å apart.", "largest_moments_μB": ["Ge 0.14", "In 0.11", "Se 0.08", "Se 0.08", "Se 0.05", "Se 0.05"], "Bader_charges_e": ["Ge +0.89", "O -1.28"], "one_electron_levels_in_the_gap_eV": {"HSE06": ["1.60: up, filled, 46% on Se, 33% on In, 14% on Ge, 7% on O", "2.00: down, empty, 49% on Se, 39% on In, 8% on Ge"], "r²SCAN+rVV10 with spin–orbit coupling": ["1.50: filled", "1.72: empty"]}, "nearest_atoms": ["Ge 0.00 -0.92 1.27", "O 0.00 0.92 1.69", "In -1.84 2.08 1.24", "In 1.84 2.08 1.24", "Se -1.85 -2.28 2.42", "Se 1.85 -2.28 2.41", "In 0.00 -1.29 -1.49", "Se 1.95 4.39 2.57", "Se -1.95 4.39 2.57", "Se 3.89 1.03 2.56", "Se -3.89 1.03 2.56", "In -1.98 -4.73 1.34", "In 1.98 -4.74 1.34", "In -2.00 2.17 -1.56", "In 2.00 2.17 -1.56", "In -4.03 -1.28 1.29", "In 4.03 -1.28 1.29"]}, {"charge": -1, "method": "HSE06", "net_spin_μB": 0, "structure": "One Ge lies 0.46 Å outwards and 0.64 Å sideways from a site of In, with 1 O at 2.00 Å, 2 Se at 2.81 and 2.83 Å and 1 In at 2.90 Å. One O lies 0.83 Å inwards and 0.30 Å sideways from a site of Se, with 1 Ge at 2.00 Å and 2 In at 2.13 Å. The two sites are 2.65 Å apart. The Ge and the O are 2.00 Å apart.", "Bader_charges_e": ["Ge +0.78", "O -1.30"], "one_electron_levels_in_the_gap_eV": {"HSE06": ["0.14: filled, 65% on Se, 35% on In", "0.21: filled, 67% on Se, 27% on In", "0.94: filled, 45% on Se, 26% on In, 21% on Ge, 8% on O"], "r²SCAN+rVV10 with spin–orbit coupling": ["0.05 (×2): filled", "0.13 (×2): filled", "0.23 (×2): filled", "0.99 (×2): filled"]}, "charge_correction_eV": 0.67, "nearest_atoms": ["Ge 0.01 -1.00 1.88", "O -0.01 1.00 1.79", "In -1.87 1.90 1.25", "In 1.85 1.89 1.25", "In 0.00 -1.57 -0.97", "Se -2.02 -2.78 2.63", "Se 2.04 -2.82 2.65", "Se -1.97 4.18 2.60", "Se 1.96 4.17 2.61", "Se 3.85 0.71 2.59", "Se -3.87 0.72 2.59", "In -1.99 1.85 -1.54", "In 1.98 1.85 -1.54", "In 3.99 -1.67 1.41", "In -2.00 -5.09 1.44", "In -4.00 -1.65 1.40", "In 2.02 -5.11 1.44"]}], "lowest_neutral_shapes_of_the_search": [{"method": "r²SCAN+rVV10, roughly, in the small cell", "above_the_lowest_eV": 0.0, "net_spin_μB": 1, "structure": "One Ge lies 0.48 Å sideways from a site of In, with 1 O at 1.90 Å, 2 Se at 2.57 and 2.71 Å and 1 In at 2.78 Å. One O lies 0.81 Å inwards and 0.07 Å sideways from a site of Se, with 1 Ge at 1.90 Å and 2 In at 2.19 and 2.24 Å. The two sites are 2.64 Å apart. The Ge and the O are 1.90 Å apart."}, {"method": "r²SCAN+rVV10, roughly, in the small cell", "above_the_lowest_eV": 0.55, "net_spin_μB": 1, "structure": "One Ge lies 0.48 Å beyond the sheet's outer plane of atoms, with 1 O at 1.86 Å and 2 Se at 2.64 and 2.74 Å. One O lies 0.62 Å inwards from a site of Se, with 1 Ge at 1.86 Å and 2 In at 2.22 and 2.24 Å. A site of In is empty, and around it Se–Se is 3.63 Å, against 4.01 Å in the perfect sheet. The two sites are 2.64 Å apart. The Ge and the O are 1.86 Å apart."}], "run_times": ["r²SCAN+rVV10 single point in our DFT code (36 atoms): 12 s on 4 vCPUs (AMD EPYC).", "r²SCAN+rVV10 rough relaxations of the search, up to eight in turn, in our DFT code, 15 runs (36 atoms): 91 to 1,427 s each on 4 vCPUs (AMD EPYC 9755).", "relaxations with a learned potential, and not DFT (36 atoms): 9 s on one shared H100.", "r²SCAN+rVV10 single point in our DFT code, 4 runs (144 atoms): 93 to 225 s each on 16 vCPUs (AMD EPYC, AMD EPYC 9755).", "r²SCAN+rVV10 relaxation in our DFT code, in which at least one calculation stopped for want of memory, 4 runs (144 atoms): 242 to 312 s each on 16 vCPUs (AMD EPYC 9755).", "r²SCAN+rVV10 relaxation in our DFT code, 4 runs (144 atoms): 24 to 33 s each on one H100.", "r²SCAN+rVV10 relaxation in our DFT code, 2 runs (144 atoms): 414 to 782 s each on 16 vCPUs (AMD EPYC 9755).", "HSE06 single point in our DFT code (144 atoms): 19 s on one H100.", "HSE06 relaxation in our DFT code, 9 runs (144 atoms): 23 to 62 s each on one H100.", "HSE06 search for a lower electronic state in our DFT code, 3 runs (144 atoms): 67 to 87 s each on one H100.", "r²SCAN+rVV10 search for a lower electronic state in our DFT code, in which at least one calculation stopped for want of memory, 3 runs (144 atoms): 204 to 454 s each on 16 vCPUs (AMD EPYC 9755).", "r²SCAN+rVV10 search for a lower electronic state in our DFT code, 3 runs (144 atoms): 19 to 25 s each on one H100.", "screened hybrid single point in our DFT code (144 atoms): 60 s on one H200.", "screened hybrid single point with a search for a lower electronic state in our DFT code, 3 runs (144 atoms): 93 to 206 s each on one H100.", "rev-vdW-DF2 single point in our DFT code (144 atoms): 96 s on 16 vCPUs (AMD EPYC).", "rev-vdW-DF2 relaxation with a search for a lower electronic state in our DFT code, 3 runs (144 atoms): 356 to 1,664 s each on 16 vCPUs (AMD EPYC 9755).", "r²SCAN+rVV10 spin–orbit single point in our DFT code (144 atoms): 19 s on one H200.", "r²SCAN+rVV10 spin–orbit single point with a search for a lower electronic state in our DFT code, 3 runs (144 atoms): 26 to 67 s each on one H100.", "r²SCAN+rVV10 single point in our DFT code, in which at least one calculation stopped for want of memory (144 atoms): 279 s on 16 vCPUs (AMD EPYC 9755).", "r²SCAN+rVV10 single point in our DFT code (144 atoms): 16 s on one H100."]}